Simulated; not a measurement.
{"formula": "MnO(SeO4)", "space_group": "C2/c", "property": "electronic permittivity and Born charges", "method": {"name": "HSE06 perturbation theory, with the ions held, on the structure from r²SCAN+U (U = 1.7 eV on Mn), in its magnetic order", "program": "dft", "known_error": "In our tests of HSE06 on 15 magnetic insulators, beside four in which it gave no value or didn't finish, the electronic permittivity was typically 6% from the measured one, and no crystal's mean error was much over 10%, except in two compounds of Eu, whose values were 20 and 51% too high."}, "notes": ["The indices and the reflectance, at normal incidence, hold well below the gap and above the vibrations, and the polarisability is by Clausius and Mossotti's relation. A single permittivity is a mean over directions, and the single index and the reflectance follow from the mean electronic permittivity. The principal indices are listed lowest first, and the birefringence is their spread.", "Tensors have x along a and y in the plane of a and b, and a Born tensor is that of the atom at its site's listed position, with a row for each direction of the field. An element's sites are numbered in the structure's order.", "The structure's stability wasn't tested in HSE06.", "The remaining notes are on the crystal's structure and ground state.", "In our tests on oxides, the gap in r²SCAN with a U missed measured ones by 0.5 eV on average, and was about as often too wide as too narrow.", "r²SCAN+U can choose the wrong magnetic order, or give one to a crystal that really has none."], "caution": "Some of these results are doubtful; see the notes after them.", "structure": {"cell": {"a": 6.434, "b": 8.359, "c": 6.822, "beta": 113.72}, "sites": [["Mn", "4a", 0, 0, 0], ["Se", "4e", 0, 0.3172, 0.25], ["O", "4e", 0, 0.9349, 0.25], ["O", "8f", 0.118, 0.2091, 0.1193], ["O", "8f", 0.1895, 0.4323, 0.4322]], "relaxed_in": "r²SCAN+U (U = 1.7 eV on Mn)", "starting_structure": "a calculated one from the Materials Project"}, "values": {"electronic_permittivity": 5.43, "refractive_index": 2.33, "principal_refractive_indices": [2.073, 2.128, 2.733], "birefringence": 0.659, "reflectance_below_the_gap": 0.16, "electronic_polarisability_Å3_per_formula_unit": 12.0, "electronic_permittivity_tensor": [[4.48, 0, -0.73], [0, 4.53, 0], [-0.73, 0, 7.29]], "born_charges_e": [{"site": "Mn", "mean": 6.36, "tensor": [[4.97, -0.47, -2.66], [-1.23, 4.51, 0.45], [-1.13, -1.39, 9.6]]}, {"site": "Se", "mean": 4.5, "tensor": [[4.0, 0, 1.8], [0, 5.06, 0], [-0.63, 0, 4.44]]}, {"site": "O1", "mean": -3.65, "tensor": [[-2.13, 0, 2.72], [0, -1.02, 0], [2.58, 0, -7.81]]}, {"site": "O2", "mean": -1.76, "tensor": [[-0.99, 0.4, 0.18], [0.46, -2.66, -1.02], [0.37, -1.16, -1.63]]}, {"site": "O3", "mean": -1.84, "tensor": [[-2.42, -0.94, -1.11], [-1.03, -1.61, -0.67], [-0.77, -0.51, -1.49]]}]}, "ground_state": {"method": "r²SCAN+U", "program": "dft", "energy_above_hull_meV_per_atom": 108, "magnetic_order": "antiferromagnetic"}, "notes_on_the_results": {"notes": ["Where the gap without exact exchange is narrow or closed, as it is here, HSE06's electronic permittivity can be far off."]}, "run_times": {"this_property": ["HSE06 single point (14 atoms, 48 k-points, spin-polarised): 46 s on 16 vCPUs (AMD EPYC).", "HSE06 DFPT permittivity and Born charges with their ground state (14 atoms, 48 k-points, 6×6×6 k-mesh for the field's response in a reduced basis, 18-point k-mesh for the exact exchange in that response, spin-polarised): 42 min on 32 vCPUs (AMD EPYC).", "Together these used 23 vCPU-hours."]}}